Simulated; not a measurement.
{"formula": "MnFe2Pt", "space_group": "I4/mmm", "property": "plasma frequency and Fermi velocity", "method": {"name": "r²SCAN", "program": "The DFT code and BoltzTraP2 26.3.1", "known_error": "In our tests on 28 metals, its plasma frequencies missed the measured ones by 13% in the median and were mostly too high, most of all in the magnets Fe and FeSn, at 1.7 and 2.6 times the measured."}, "notes": ["BoltzTraP2 interpolated the bands from 840 irreducible k-points. The sums over the Fermi surface are at 300 K, without spin–orbit coupling. The plasma frequency is Drude's, unscreened. All electrons are taken to have one mean free path λ, which isn't calculated. Correlations that make electrons heavier are left out.", "These are the figures of the magnetic order that is given, and can change much with that order.", "The remaining notes are on the crystal's structure and ground state.", "r²SCAN puts the magnetic metals Cr, Fe and Co too low in energy beside many of their compounds, so one that has been made can seem unstable, most of all where that element is among its competing phases.", "r²SCAN can give a metal moments that are too large, or that the real one lacks, and can choose the wrong order."], "values": {"plasma_frequency_eV": 4.4, "rms_fermi_velocity_1e5_m_per_s": 4.01, "resistivity_times_mean_free_path_1e-16_ohm_m2": 11.9, "lowest_plasma_frequency_eV": 4.04, "highest_plasma_frequency_eV": 4.57, "resistivity_times_mean_free_path_along_best_axis_1e-16_ohm_m2": 11.1, "resistivity_times_mean_free_path_along_worst_axis_1e-16_ohm_m2": 13.7, "spin_polarisation_of_current_percent": 6}, "structure": {"cell": {"a": 3.669, "c": 7.917}, "sites": [["Mn", "2a", 0, 0, 0], ["Fe", "4d", 0, 0.5, 0.25], ["Pt", "2b", 0, 0, 0.5]], "relaxed_in": "r²SCAN", "starting_structure": "a calculated one from the Alexandria database"}, "ground_state": {"method": "r²SCAN", "program": "dft", "energy_above_hull_meV_per_atom": 157, "magnetic_order": "ferrimagnetic"}, "notes_on_the_results": {"notes": ["The plasma frequency is 4.57 eV in the ab plane and 4.04 along c, with a root mean square of 4.40.", "The resistivity times λ is 11.1 × 10⁻¹⁶ Ω m² in the ab plane and 13.7 along c, with a harmonic mean of 11.9.", "The mean plasma frequency is 3.21 eV for the majority spin and 3.02 eV for the minority spin, which add in squares. In these sums the two spins have 0.17 and 0.45 states per eV and atom, with root-mean-square velocities of 5.63 and 3.21 × 10⁵ m/s. With one relaxation time, the current's spin polarisation is 6%, in favour of the majority spin."]}, "run_times": {"this_property": ["r²SCAN single point with band energies, 5 runs (4 atoms, 3,888 k-points, spin-polarised): from 7 s (bands at 330 k-points) to 30 s (bands at 840 k-points) on 16 vCPUs, summing to 70 s.", "BoltzTraP2, band interpolation and Boltzmann transport, 3 runs (4 atoms, 9 bands): from 25 s (330 irreducible k-points) to 39 s (840 irreducible k-points) on 4 vCPUs (AMD EPYC), summing to 95 s.", "Together these used 25 vCPU-minutes."]}}